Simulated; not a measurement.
{"material": "Sc(0001) on TiC(110) (rock salt structure)", "family": "metal films on conducting carbides and nitrides", "design": {"metal": "Sc(0001)", "substrate": "TiC(110)"}, "interface": "Sc(0001) on TiC(110) (rock salt structure)", "metal_structure": "hcp", "model": "A clean film on a clean face, at 0 K. It is strained to a common cell with at least six of its atoms to a layer, and never to a smaller one or a multiple of that, even where the two lattices match, so it usually meets the face at many different sites. The work of adhesion is the work to part them, or twice the metal's surface energy if that is less. The contact angle follows from it by the Young–Dupré equation.", "method": "r²SCAN+rVV10 with PAW, in the DFT code. The learned potential PET-MAD searched for the face's reconstruction and the film's placing, and DFT relaxed the lowest that it found, with the ceramic's lower half held and the film's outer layers rigid. There is no dipole correction. The film was laid on two reconstructions. The first is from a search of the face's smallest cell, and the second is the lowest that fits this cell from further searches, of larger cells too. The work is counted from the more stable interface, which is the first, to the lower of the two bare slabs and of the two free films. The structures, the distances and the work before the sides relax are that interface's. The ceramic's surface energy is that of the lowest reconstruction that PET-MAD found in short searches of the face's smallest cell and of larger ones, by r²SCAN+rVV10, with its own PAW datasets and a smooth cutoff centred on 390 eV. It was relaxed on the slab's top, and the underside's share was taken off, so that the value is for a slab with it on both faces. A longer search might lower it. Each material's crystal, the ceramic's surface energy and the metal's were calculated once beforehand, and aren't among this design's timed runs. The crystals are from the DFT code, and a surface energy whose method isn't given above is from the DFT code.", "check_against_measurements": {"summary": "The work of adhesion was compared with published wetting, mostly read at second hand (Samsonov 1980, Xiao 1996, Nicholas 1998, Frage 2002, and others). Nearly all is of liquid drops, whose works were divided by 0.78, the median ratio of the liquids' measured tensions to the calculated surface energies. Only six pairs on these crystals were scored, too few for a verdict. Changes between Ag, Cu, Co and Ni on TiN were 0.89 J/m² off, against 1.68 for predicting none. The one change of substrate was 2.7 J/m² off, against a single doubtful angle for Co on ZrN, so the least change is supported only for a change of metal. On TiN and TiC, Ag, Cu, Co and Sn came out 0.5 to 1.2 J/m² too high. Pairs that reacted in the laboratory or were disputed were left out, though some are allowed here, such as Co on TiC. The angle was not scored, and the height is unchecked. Those six are all on the rock salt structure. Two that were found later, Cu on Mo₂C and Ag on Ti₂SnC, were missed by 0.1 and 0.2 J/m². The second was calculated to wet fully, so its value is just twice silver's surface energy. The other structures are unchecked, as are films of Sb, Bi and compounds.", "properties": {"work of adhesion": {"bar": "missed, with an error in a change of 1.30 J/m² where at most 0.45 was allowed, on 4 independent changes where 8 were needed", "least_change_taken_as_resolved": "1.5 J/m²"}}}, "caution": "Some of these results are doubtful; see the notes after them.", "work_of_adhesion_J_per_m2": 3.0, "work_to_part_J_per_m2": 4.25, "work_to_part_before_sides_relax_J_per_m2": 5.94, "work_to_part_by_PET_MAD_J_per_m2": null, "given_back_as_sides_relax_J_per_m2": null, "contact_angle_degrees": 0, "metal_surface_energy_J_per_m2": 1.5, "ceramic_surface_energy_mean_of_both_faces_J_per_m2": 3.45, "first_layer_above_highest_ceramic_atom_angstrom": 1.8, "first_layer_to_nearest_ceramic_atom": {"Sc–C": {"least_angstrom": 2.14, "mean_angstrom": 2.49, "film_atoms": 11, "film_atoms_near_the_least": 8, "near_means_within_angstrom": 0.35}, "Sc–Ti": {"least_angstrom": 2.81, "mean_angstrom": 2.96, "film_atoms": 11, "film_atoms_near_the_least": 11, "near_means_within_angstrom": 0.35}}, "in_the_top_angstrom_of_a_cell_of_the_bare_face": "1 C and 1 Ti, for the reconstruction under the film", "area_angstrom2": 105.6, "film_principal_strains": [0.036, -0.0284], "angle_as_laid_between_film_shortest_in_plane_bond_and_face_shortest_repeat_degrees": 13.3, "k_mesh": [3, 2, 1], "structure_relaxed_by_PET_MAD": {"cell_angstrom": [[0.0, 8.642, 0.0], [-12.221, 0.0, 0.0], [0.0, 0.0, 28.592]], "elements": ["C", "C", "C", "C", "C", "C", "C", "C", "Ti", "Ti", "Ti", "Ti", "Ti", "Ti", "Ti", "Ti", "C", "C", "C", "C", "C", "C", "C", "C", "Ti", "Ti", "Ti", "Ti", "Ti", "Ti", "Ti", "Ti", "C", "C", "C", "C", "C", "C", "C", "C", "Ti", "Ti", "Ti", "Ti", "Ti", "Ti", "Ti", "Ti", "C", "C", "C", "C", "C", "C", "C", "C", "Ti", "Ti", "Ti", "Ti", "Ti", "Ti", "Ti", "Ti", "C", "C", "C", "C", "C", "C", "C", "C", "Ti", "Ti", "Ti", "Ti", "Ti", "Ti", "Ti", "Ti", "C", "C", "C", "C", "C", "C", "C", "C", "Ti", "Ti", "Ti", "Ti", "Ti", "Ti", "Ti", "Ti", "Sc", "Sc", "Sc", "Sc", "Sc", "Sc", "Sc", "Sc", "Sc", "Sc", "Sc", "Sc", "Sc", "Sc", "Sc", "Sc", "Sc", "Sc", "Sc", "Sc", "Sc", "Sc", "Sc", "Sc", "Sc", "Sc", "Sc", "Sc", "Sc", "Sc", "Sc", "Sc", "Sc", "Sc", "Sc", "Sc", "Sc", "Sc", "Sc", "Sc", "Sc", "Sc", "Sc", "Sc"], "positions_angstrom": [[-9.167, 2.162, 5.5], [-9.167, 6.483, 5.5], [-6.112, 2.162, 5.5], [-6.112, 6.483, 5.5], [-3.056, 2.162, 5.5], [-3.056, 6.483, 5.5], [-0.001, 2.162, 5.5], [-0.001, 6.483, 5.5], [-9.165, 8.641, 5.62], [-9.165, 4.32, 5.62], [-6.11, 8.641, 5.62], [-6.11, 4.32, 5.62], [-3.055, 8.641, 5.62], [-3.055, 4.32, 5.62], [-12.22, 8.641, 5.62], [-12.22, 4.32, 5.62], [-7.638, 0.0, 6.951], [-7.638, 4.321, 6.951], [-4.583, 0.0, 6.951], [-4.583, 4.321, 6.951], [-1.527, 0.0, 6.951], [-1.527, 4.321, 6.951], [-10.693, 0.0, 6.951], [-10.693, 4.321, 6.951], [-7.638, 2.16, 6.975], [-7.638, 6.481, 6.975], [-4.583, 2.16, 6.975], [-4.583, 6.481, 6.975], [-1.528, 2.16, 6.975], [-1.528, 6.481, 6.975], [-10.694, 2.16, 6.975], [-10.694, 6.481, 6.975], [-9.166, 2.16, 8.559], [-9.166, 6.481, 8.559], [-6.111, 2.16, 8.559], [-6.111, 6.481, 8.559], [-3.055, 2.16, 8.559], [-3.055, 6.481, 8.559], [0.0, 2.16, 8.559], [0.0, 6.481, 8.559], [-9.166, 0.0, 8.559], [-9.166, 4.321, 8.559], [-6.111, 0.0, 8.559], [-6.111, 4.321, 8.559], [-3.055, 0.0, 8.559], [-3.055, 4.321, 8.559], [0.0, 0.0, 8.559], [0.0, 4.321, 8.559], [-7.637, -0.006, 10.086], [-7.639, 4.323, 10.087], [-4.58, -0.005, 10.083], [-4.585, 4.326, 10.082], [-1.526, -0.004, 10.089], [-1.528, 4.325, 10.083], [-10.694, -0.004, 10.089], [-10.694, 4.321, 10.087], [-7.638, 2.162, 10.036], [-7.633, 6.481, 10.052], [-4.582, 2.162, 10.028], [-4.581, 6.484, 10.069], [-1.527, 2.161, 10.037], [-1.531, 6.484, 10.056], [-10.693, 2.161, 10.037], [-10.694, 6.481, 10.051], [-9.165, 2.156, 11.617], [-9.167, 6.475, 11.648], [-6.116, 2.16, 11.602], [-6.088, 6.479, 11.687], [-3.048, 2.161, 11.602], [-3.07, 6.486, 11.692], [-12.222, 2.156, 11.617], [-12.22, 6.481, 11.653], [-9.161, 0.001, 11.625], [-9.169, 4.31, 11.629], [-6.101, -0.003, 11.629], [-6.103, 4.325, 11.63], [-3.06, 0.001, 11.638], [-3.061, 4.329, 11.63], [-0.001, 0.004, 11.63], [-0.007, 4.315, 11.63], [-7.614, -0.004, 13.253], [-7.646, 4.312, 13.276], [-4.571, 0.035, 13.23], [-4.587, 4.3, 13.227], [-1.542, 0.007, 13.284], [-1.547, 4.319, 13.239], [-10.684, -0.006, 13.271], [-10.711, 4.309, 13.265], [-7.629, 2.152, 12.946], [-7.654, 6.47, 12.996], [-4.581, 2.171, 12.921], [-4.581, 6.483, 13.11], [-1.536, 2.172, 12.955], [-1.505, 6.484, 13.009], [-10.696, 2.154, 12.948], [-10.688, 6.476, 13.0], [-12.222, 9.006, 14.82], [-10.718, 6.524, 15.833], [-9.21, 12.583, 14.828], [-15.307, 9.133, 14.823], [-14.003, 6.642, 15.843], [-12.286, 12.668, 14.822], [-18.304, 12.604, 14.787], [-18.264, 8.912, 14.786], [-15.309, 12.686, 14.805], [-21.336, 8.936, 14.793], [-19.743, 6.403, 15.823], [-13.36, 10.618, 17.551], [-12.247, 7.595, 18.069], [-11.068, 13.021, 17.945], [-16.672, 11.34, 17.692], [-15.523, 8.308, 18.01], [-14.33, 4.976, 18.1], [-19.945, 12.359, 17.813], [-18.899, 9.008, 17.913], [-17.414, 5.894, 17.611], [-9.989, 9.858, 17.766], [-21.161, 6.83, 18.205], [-11.833, 9.411, 20.5], [-10.722, 6.268, 20.5], [-9.61, 11.768, 20.5], [-15.166, 10.196, 20.5], [-14.055, 7.054, 20.5], [-12.944, 12.553, 20.5], [-18.499, 10.982, 20.5], [-17.388, 7.84, 20.5], [-16.277, 13.339, 20.5], [-20.721, 8.625, 20.5], [-19.61, 5.483, 20.5], [-13.314, 10.72, 23.092], [-12.203, 7.578, 23.092], [-11.092, 13.077, 23.092], [-16.647, 11.506, 23.092], [-15.536, 8.363, 23.092], [-14.425, 5.221, 23.092], [-19.98, 12.291, 23.092], [-18.869, 9.149, 23.092], [-17.758, 6.006, 23.092], [-9.981, 9.934, 23.092], [-21.091, 6.792, 23.092]]}, "structure_relaxed_by_DFT": {"cell_angstrom": [[0.0, 8.642, 0.0], [-12.221, 0.0, 0.0], [0.0, 0.0, 28.592]], "elements": ["C", "C", "C", "C", "C", "C", "C", "C", "Ti", "Ti", "Ti", "Ti", "Ti", "Ti", "Ti", "Ti", "C", "C", "C", "C", "C", "C", "C", "C", "Ti", "Ti", "Ti", "Ti", "Ti", "Ti", "Ti", "Ti", "C", "C", "C", "C", "C", "C", "C", "C", "Ti", "Ti", "Ti", "Ti", "Ti", "Ti", "Ti", "Ti", "C", "C", "C", "C", "C", "C", "C", "C", "Ti", "Ti", "Ti", "Ti", "Ti", "Ti", "Ti", "Ti", "C", "C", "C", "C", "C", "C", "C", "C", "Ti", "Ti", "Ti", "Ti", "Ti", "Ti", "Ti", "Ti", "C", "C", "C", "C", "C", "C", "C", "C", "Ti", "Ti", "Ti", "Ti", "Ti", "Ti", "Ti", "Ti", "Sc", "Sc", "Sc", "Sc", "Sc", "Sc", "Sc", "Sc", "Sc", "Sc", "Sc", "Sc", "Sc", "Sc", "Sc", "Sc", "Sc", "Sc", "Sc", "Sc", "Sc", "Sc", "Sc", "Sc", "Sc", "Sc", "Sc", "Sc", "Sc", "Sc", "Sc", "Sc", "Sc", "Sc", "Sc", "Sc", "Sc", "Sc", "Sc", "Sc", "Sc", "Sc", "Sc", "Sc"], "positions_angstrom": [[-9.167, 2.162, 5.5], [-9.167, 6.483, 5.5], [-6.112, 2.162, 5.5], [-6.112, 6.483, 5.5], [-3.056, 2.162, 5.5], [-3.056, 6.483, 5.5], [-0.001, 2.162, 5.5], [-0.001, 6.483, 5.5], [-9.165, 8.641, 5.62], [-9.165, 4.32, 5.62], [-6.11, 8.641, 5.62], [-6.11, 4.32, 5.62], [-3.055, 8.641, 5.62], [-3.055, 4.32, 5.62], [-12.22, 8.641, 5.62], [-12.22, 4.32, 5.62], [-7.638, 0.0, 6.951], [-7.638, 4.321, 6.951], [-4.583, 0.0, 6.951], [-4.583, 4.321, 6.951], [-1.527, 0.0, 6.951], [-1.527, 4.321, 6.951], [-10.693, 0.0, 6.951], [-10.693, 4.321, 6.951], [-7.638, 2.16, 6.975], [-7.638, 6.481, 6.975], [-4.583, 2.16, 6.975], [-4.583, 6.481, 6.975], [-1.528, 2.16, 6.975], [-1.528, 6.481, 6.975], [-10.694, 2.16, 6.975], [-10.694, 6.481, 6.975], [-9.166, 2.16, 8.559], [-9.166, 6.481, 8.559], [-6.111, 2.16, 8.559], [-6.111, 6.481, 8.559], [-3.055, 2.16, 8.559], [-3.055, 6.481, 8.559], [0.0, 2.16, 8.559], [0.0, 6.481, 8.559], [-9.166, 0.0, 8.559], [-9.166, 4.321, 8.559], [-6.111, 0.0, 8.559], [-6.111, 4.321, 8.559], [-3.055, 0.0, 8.559], [-3.055, 4.321, 8.559], [0.0, 0.0, 8.559], [0.0, 4.321, 8.559], [-7.637, -0.008, 10.061], [-7.64, 4.323, 10.064], [-4.582, -0.008, 10.059], [-4.586, 4.326, 10.058], [-1.527, -0.006, 10.062], [-1.527, 4.324, 10.055], [-10.694, -0.007, 10.065], [-10.693, 4.322, 10.064], [-7.638, 2.16, 10.009], [-7.634, 6.477, 10.022], [-4.582, 2.159, 10.0], [-4.581, 6.481, 10.037], [-1.53, 2.158, 10.007], [-1.53, 6.482, 10.023], [-10.693, 2.158, 10.009], [-10.694, 6.478, 10.02], [-9.164, 2.154, 11.607], [-9.166, 6.473, 11.63], [-6.121, 2.157, 11.587], [-6.091, 6.476, 11.657], [-3.056, 2.158, 11.576], [-3.067, 6.482, 11.658], [-12.22, 2.155, 11.604], [-12.222, 6.48, 11.633], [-9.164, -0.014, 11.576], [-9.17, 4.318, 11.587], [-6.1, -0.018, 11.581], [-6.103, 4.328, 11.586], [-3.059, -0.013, 11.593], [-3.06, 4.334, 11.578], [-0.001, -0.007, 11.586], [-0.002, 4.319, 11.581], [-7.613, -0.002, 13.214], [-7.644, 4.303, 13.257], [-4.567, 0.023, 13.194], [-4.578, 4.297, 13.178], [-1.55, 0.004, 13.246], [-1.546, 4.317, 13.188], [-10.69, -0.006, 13.228], [-10.713, 4.302, 13.232], [-7.636, 2.145, 12.936], [-7.644, 6.472, 12.979], [-4.584, 2.162, 12.898], [-4.578, 6.474, 13.078], [-1.54, 2.166, 12.925], [-1.509, 6.476, 12.985], [-10.693, 2.148, 12.938], [-10.687, 6.472, 12.988], [-12.234, 8.967, 14.781], [-10.762, 6.495, 15.836], [-9.204, 12.611, 14.806], [-15.304, 9.173, 14.788], [-14.131, 6.646, 15.79], [-12.292, 12.704, 14.78], [-18.277, 12.63, 14.747], [-18.247, 8.814, 14.752], [-15.296, 12.654, 14.759], [-21.341, 8.861, 14.755], [-19.738, 6.348, 15.785], [-13.322, 10.677, 17.455], [-12.25, 7.681, 18.018], [-10.999, 13.066, 17.931], [-16.669, 11.446, 17.623], [-15.501, 8.414, 17.978], [-14.266, 4.988, 18.02], [-19.897, 12.463, 17.812], [-18.895, 9.118, 17.855], [-17.313, 6.041, 17.442], [-9.961, 9.96, 17.678], [-21.143, 6.966, 18.131], [-11.822, 9.536, 20.429], [-10.711, 6.393, 20.429], [-9.6, 11.893, 20.429], [-15.155, 10.321, 20.429], [-14.044, 7.179, 20.429], [-12.933, 12.678, 20.429], [-18.488, 11.107, 20.429], [-17.377, 7.964, 20.429], [-16.266, 13.464, 20.429], [-20.71, 8.75, 20.429], [-19.599, 5.608, 20.429], [-13.303, 10.845, 23.021], [-12.192, 7.703, 23.021], [-11.081, 13.202, 23.021], [-16.636, 11.631, 23.021], [-15.526, 8.488, 23.021], [-14.414, 5.346, 23.021], [-19.97, 12.416, 23.021], [-18.858, 9.274, 23.021], [-17.748, 6.131, 23.021], [-9.97, 10.059, 23.021], [-21.081, 6.917, 23.021]]}, "work_of_adhesion_is_capped": "The calculated work to part is larger than the metal's own work of cohesion, so the work of adhesion is the latter. The work to part is the interface's, and a margin of under about 0.1 J/m² doesn't settle which would break first.", "notes_on_the_results": {"warnings": ["The first layer's atoms have moved sideways against one another by 0.9 Å in rms, so that layer has turned or rearranged under the rest of the film, and the results are for that structure.", "The film lies on a reconstruction that, when bare, is 0.71 J/m² above the other. The work to part assumes that the face has time to rebuild as it's bared, and would be 4.96 J/m² if it hadn't. A film that is laid cold may stay on the lower reconstruction, where it takes 3.29 J/m² to part.", "The face's reconstructions come from short searches, so the film or the bare face may prefer yet another."], "why_null": "work_to_part_by_PET_MAD_J_per_m2 and given_back_as_sides_relax_J_per_m2 weren't calculated for the slabs that give the work to part."}, "run_times": ["search of a film's placings with PET-MAD (140 atoms): 103 s on 16 vCPUs (AMD EPYC).", "r²SCAN+rVV10 relaxation of a slab, 6 runs (44 to 140 atoms): 29 to 1,419 s each on 16 vCPUs (AMD EPYC, Intel Xeon).", "r²SCAN+rVV10 single point of a bare slab, 2 runs (96 atoms): 38 to 45 s each on 16 vCPUs (Intel Xeon).", "r²SCAN+rVV10 single point of a bare film in the DFT code, 2 runs (44 atoms): 34 to 39 s each on 16 vCPUs (Intel Xeon).", "r²SCAN+rVV10 single point of a joined cell, 2 runs (140 atoms): 118 to 319 s each on 16 vCPUs (Intel Xeon).", "search of a film's placings with PET-MAD (140 atoms): 213 s on 16 vCPUs (AMD EPYC).", "r²SCAN+rVV10 relaxation of a joined cell (140 atoms): 453 s on 16 vCPUs (Intel Xeon).", "r²SCAN+rVV10 relaxation of a bare slab, 3 runs (96 atoms): 59 to 1,152 s each on 16 vCPUs (Intel Xeon).", "r²SCAN+rVV10 relaxation of a bare film in the DFT code, 2 runs (44 atoms): 104 to 409 s each on 16 vCPUs (Intel Xeon)."]}